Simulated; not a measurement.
{"formula": "V4Ni2N", "space_group": "Fd-3m", "property": "a calculation that gave no result", "of": {"calculation": "a core-hole calculation", "settings": {"element": "N"}}, "method": {"name": "a core-hole calculation in r²SCAN, for the crystal as relaxed in r²SCAN", "program": "VASP 6.6.1"}, "caution": "The crystal's structure or ground state is in some doubt; see the notes after the results.", "structure": {"origin_choice": 2, "cell": {"a": 10.782}, "sites": [["V", "16c", 0, 0, 0], ["V", "48f", 0.4435, 0.125, 0.125], ["Ni", "32e", 0.2067, 0.2067, 0.2067], ["N", "16d", 0.5, 0.5, 0.5]], "relaxed_in": "r²SCAN", "starting_structure": "a calculated one from the Materials Project"}, "ground_state": {"method": "r²SCAN", "program": "our DFT code", "energy_above_hull_meV_per_atom": 0, "magnetic_order": "antiferromagnetic"}, "notes_on_the_results": {"notes": ["It was stopped before it finished.", "The remaining notes are on the crystal's structure and ground state.", "DFT often gives a metal weak moments that the real one lacks, so this one's may not be real.", "In its magnetic order, a distortion shifts atoms by up to 0.05 Å, which is averaged out in the structure that is given."]}, "run_times": {"this_calculation": ["VASP, r²SCAN ground state with its core levels, unfinished (56 atoms, 150 k-points, spin-polarised): 16 h on 32 vCPUs (Intel Xeon)."]}}